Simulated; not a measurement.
{"formula": "K2TlRhF6", "space_group": "Fm-3m", "property": "relaxed structure and formation energy", "method": {"name": "r²SCAN", "program": "our DFT code", "known_error": "On oxides and halides in our tests, it missed measured formation enthalpies by 0.07 eV per atom and volumes by 1% on average. Its competing phases and elements may have used any of our builds. Put on one zero, their energies agreed within 0.13 meV per atom in nine of ten, but about one magnetic run in fifty ended in another state."}, "notes": ["A learned potential took the relaxation's first steps, and DFT finished it. No distortion of lower symmetry was looked for, except any that an order of spins or orbitals brings, so the crystal may be unstable against one.", "The values with spin–orbit coupling rest on a further run, with no atom moved. All the others leave it out. In our tests on six compounds, our DFT code and VASP differed by 0.01 eV per atom on average in the coupling's effect on the formation energy.", "The hull is built from a list of measured and predicted phases of these elements, in the same method. Most of those were relaxed by a learned potential and then loosely by DFT, which in a few left the potential's cell as it was.", "In our tests the cohesive energies of 22 transition metals missed by 0.4 eV per atom on average, and a compound carries its elements' errors in proportion.", "Without spin–orbit coupling, which lowers free atoms of Tl, Pb, Bi and Po, the cohesive energy is too high.", "The formation energy is relative to bcc K, hcp Tl, fcc Rh and F₂ molecules.", "Our list of phases has no other structure of this formula, so none was compared.", "The relaxed crystal is itself among the listed phases, one from the Materials Project.", "In our tests on compounds of Rh, Ir, Pd, Pt or Au with oxygen or a halogen, the gap in r²SCAN was typically 30 to 50% narrower than HSE06's, which may itself be too wide.", "With spin–orbit coupling a gap in r²SCAN is usually too narrow, so it needn't be nearer the real one than the gap without."], "structure": {"cell": {"a": 9.032}, "sites": [["K", "8c", 0.25, 0.25, 0.25], ["Tl", "4a", 0, 0, 0], ["Rh", "4b", 0.5, 0.5, 0.5], ["F", "24e", 0.2806, 0, 0]], "relaxed_in": "r²SCAN", "before_relaxation": {"source": "a calculated one from the Materials Project", "space_group": "Fm-3m", "cell": {"a": 9.184}, "sites": [["K", "8c", 0.25, 0.25, 0.25], ["Tl", "4a", 0, 0, 0], ["Rh", "4b", 0.5, 0.5, 0.5], ["F", "24e", 0.2802, 0, 0]]}}, "values": {"formation_energy_eV_per_atom": -2.33, "energy_above_hull_meV_per_atom": 74, "cohesive_energy_eV_per_atom": 3.78, "band_gap_eV": 2.59, "gap_is_direct": false, "least_direct_gap_eV": 2.64, "density_g_per_cm3": 4.5, "volume_Å3_per_atom": 18.42, "magnetic_order": "none", "formation_energy_with_spin_orbit_eV_per_atom": -2.313, "band_gap_with_spin_orbit_eV": 2.38, "least_direct_gap_with_spin_orbit_eV": 2.42, "dimensions_of_bonding": 3, "is_polar": false, "nearest_neighbours_Å": {"Rh–F": 1.98, "Tl–F": 2.53, "K–F": 3.21}, "neighbours": {"K": "12 F at 3.21 Å [KF₁₂ cuboctahedron]", "Tl": "6 F at 2.53 Å [TlF₆ octahedron]", "Rh": "6 F at 1.98 Å [RhF₆ octahedron]", "F": "1 Rh at 1.98 Å, 1 Tl at 2.53 Å (Rh–F–Tl 180°) and 4 K at 3.21 Å"}, "shortest_distances_of_other_pairs_Å": {"K–Tl": 3.91, "K–Rh": 3.91}, "lowest_mixture_of_other_formulas": [{"formula": "K3RhF6", "space_group": "P2_1/c", "share_of_atoms": 0.667, "formation_energy_eV_per_atom": -2.639, "structure_is_by_analogy": true}, {"formula": "Tl3RhF6", "space_group": "C2/m", "share_of_atoms": 0.333, "formation_energy_eV_per_atom": -1.935, "structure_is_by_analogy": true}], "energy_above_that_mixture_meV_per_atom": 74}, "notes_on_the_results": {"notes": ["Through its 6 F, Tl shares corners with 6 Rh. Through its 6 F, Rh shares corners with 6 Tl. That count leaves out K.", "No moments survive from a start with parallel spins.", "The band gap is indirect, from W to a point near k = (0.5, 0.5, 0.07). The least direct gap lies at a point near k = (0.51, 0.51, 0.02). Here k is in the reciprocal axes of the conventional cell."]}, "run_times": {"relaxation_and_ground_state": ["The learned potential PET-MAD, first guess at the structure, which DFT may not use (10 atoms): 10 s on 4 vCPUs (AMD EPYC).", "Our DFT code, r²SCAN single point, 2 runs (10 atoms): 4 s (3×3×3 k-mesh) and 7 s (4×4×4 k-mesh, spin-polarised) on 4 vCPUs (AMD EPYC).", "Our DFT code, r²SCAN relaxation, 2 runs (10 atoms): 5 s (4×4×4 k-mesh, 4 steps) and 9 s (6×6×6 k-mesh, 2 steps) on 4 vCPUs (AMD EPYC).", "Our DFT code, r²SCAN single point with band energies, 3 runs (10 atoms, 4×4×4 k-mesh): from 4 s (bands at 33 k-points) to 4 s (bands at 11 k-points) on 4 vCPUs (AMD EPYC), summing to 12 s.", "Our DFT code, r²SCAN+SOC single point with band energies (10 atoms, 3×3×3 k-mesh, bands at 10 k-points): 9 s on 4 vCPUs (AMD EPYC).", "Our DFT code, r²SCAN+SOC single point with band energies (10 atoms, 3×3×3 k-mesh, with a search for the band edges over many further k-points): 10 s on 16 vCPUs (Intel Xeon).", "Together these used 6.4 vCPU-minutes."]}}